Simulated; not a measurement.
{"formula": "Dy2ZnS4", "space_group": "Pnma", "property": "point defect", "of": {"defect": "interstitial S"}, "method": {"name": "HSE06 supercell at one k-point, with the atoms held where r²SCAN left them after a search in PBEsol, and corrected for its size", "program": "VASP 6.6.1, with our DFT code for the band gap and the permittivities, and pydefect 0.10.1 for the correction"}, "notes": ["Charges from +4 to −2 were calculated, in a supercell of 56 atoms whose images lie 10.1 Å apart. There, at one mean-value k-point, away from Γ, VASP relaxed 23 defect structures with PBEsol, and then, with r²SCAN, the best at each charge that the defect held. A relaxation stops, often at its first step in the second functional, once it is predicted to gain under 4 meV more in the first or 8 meV in the second, and that gain is counted. One that runs out of steps may have up to 50 meV left. The size correction (after Kumagai and Oba) uses a static permittivity of 12.2 to 14.8 by axis.", "Only its likeliest places were calculated, so a lower one may have been missed. Only the nearest neighbours are listed, so longer bonds may be left out.", "The remaining notes are on the crystal's structure and ground state.", "Dy is calculated as trivalent, with its 4f electrons held in the core, so their moment and levels are left out. Its PAW file is pslibrary's, regenerated with an added f projector that was set by agreement with VASP.", "The gap in r²SCAN is usually too narrow, but the 4f levels that are left out, above all Pr's and Tb's, can really lie inside a wide gap, and make the real one narrower still."], "caution": "Some of these results are doubtful; see the notes after them.", "values": {"host_band_gap_eV": 3.32, "stable_charges": [4, 2, 0, -2], "further_charges_may_be_stable": true, "transition_levels": [{"charges": "+4/+2", "above_valence_band_eV": 0.27, "below_conduction_band_eV": 3.06}, {"charges": "+2/0", "above_valence_band_eV": 0.49, "below_conduction_band_eV": 2.83}, {"charges": "0/-2", "above_valence_band_eV": 2.2, "below_conduction_band_eV": 1.12}]}, "structure": {"cell": {"a": 13.49, "b": 7.879, "c": 6.301}, "sites": [["Dy", "4a", 0, 0, 0], ["Dy", "4c", 0.2336, 0.25, 0.4939], ["Zn", "4c", 0.4081, 0.25, 0.911], ["S", "4c", 0.069, 0.25, 0.7419], ["S", "4c", 0.4098, 0.25, 0.2731], ["S", "8d", 0.1681, 0.5154, 0.2454]], "relaxed_in": "r²SCAN", "starting_structure": "a calculated one from the Materials Project"}, "ground_state": {"method": "r²SCAN", "program": "our DFT code", "energy_above_hull_meV_per_atom": 19, "magnetic_order_without_4f_moments": "none"}, "notes_on_the_results": {"notes": ["VASP then ran HSE06 on eight of the defect's structures and on the perfect cell, with the atoms held. Those are the states that were stable in r²SCAN or might become so, and the hybrid hasn't tested any other charge. The valence-band top is the perfect cell's highest level, moved by r²SCAN's step from its k-point to the true top, and the gap of 3.3 eV is HSE06's by our DFT code. The 4f electrons of Dy are held in the core, so any band edge, level or trapping that they would bring is left out.", "As the Fermi level rises through the gap, the defect's charge goes from +4 to +2, then 0, then −2. (+4/+2) lies 0.27 eV above the valence-band top and 3.06 eV below the conduction-band bottom. It takes more than one electron at once (negative U), and there the charge +3 lies 0.17 eV higher. (+2/0) lies 0.49 eV above the valence-band top and 2.83 eV below the conduction-band bottom. It takes more than one electron at once (negative U), and there the charge +1 lies 0.19 eV higher. (0/−2) lies 2.20 eV above the valence-band top and 1.12 eV below the conduction-band bottom. It takes more than one electron at once (negative U), and there the charge −1 lies 0.53 eV higher.", "Counting from the valence-band top, the study from r²SCAN's energies, in the same gap, has (+4/+2) at 0.20 eV; (+2/0) at 0.43 eV; (0/−2) at 2.10 eV.", "At a charge of −2, it has 4 Dy at 2.71 to 2.89 Å, 3 S at 2.88 to 3.01 Å and 1 Zn at 3.28 Å. At a charge of 0, it has 1 S at 2.09 Å and 1 Zn at 2.40 Å, and one S atom has moved 1.2 Å away from it. At a charge of +2, it has 2 S at 2.10 Å, and 2 Zn atoms have moved 0.7 Å off their sites. At a charge of +4, it has 3 S at 2.11 Å, and 3 Zn atoms have moved 0.7 to 0.8 Å off their sites.", "That near the valence-band top, and at so high a charge, (+4/+2) may not lie in the gap at all, given the error of the correction for the cell's size. The search stops at a charge of +4, though the defect has more electrons to lose. So a level may be missing where the Fermi level is low.", "HSE06 often makes so wide a gap too narrow, by a few tenths of an eV or, in the widest, by over 2 eV, so levels may lie further from one edge or both than is given, and one just inside the true gap may be missed.", "The remaining notes are on the crystal's structure and ground state.", "Learned potentials relaxed some other structures of this formula and put them higher, and DFT didn't calculate them, so one may still be lower."], "on_the_method": {"known_error": "This sort of defect wasn't checked systematically, but donors' levels deeper than 0.1 eV were 0.3 eV from measured ones on average, and anion vacancies' 0.5 eV."}}, "run_times": {"this_property": ["Our DFT code, r²SCAN single point (28 atoms, 18 k-points): 33 s on 4 vCPUs (Intel Xeon).", "Our DFT code, HSE06 single point (28 atoms, 18 k-points): 2.7 min on 32 vCPUs (Intel Xeon).", "Our DFT code, r²SCAN single point with band energies (28 atoms, 32 k-points, bands at 4 k-points): 10 s on 16 vCPUs (AMD EPYC).", "Our DFT code, r²SCAN DFPT Γ-point phonons, permittivity and Born charges with their ground state (28 atoms, 24 k-points, 192-point k-mesh for the field's response in a reduced basis): 13 min on 16 vCPUs (AMD EPYC).", "pydefect, finite-size charge corrections, 38 runs: 2 to 5 s each on 4 vCPUs, summing to 2.0 min.", "Its runs, timed or not, include those on the perfect crystal, and the semilocal search for the defect's structures."]}}